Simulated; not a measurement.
{"material": "ZnO/Mg₀.₁₈₇₅Zn₀.₈₁₂₅O on In₀.₂₅Al₀.₇₅N(10−10)", "family": "junctions of wurtzite nitrides and oxides", "design": {"substrate": "In0.25Al0.75N", "face": "10-10", "first": "ZnO", "second": "Mg0.1875Zn0.8125O"}, "junction": "ZnO/Mg₀.₁₈₇₅Zn₀.₈₁₂₅O on In₀.₂₅Al₀.₇₅N(10−10)", "substrate": "In0.25Al0.75N", "face": "10-10", "method": "VASP. Each layer is strained to the substrate's lattice and relaxed in r²SCAN+rVV10. Its band edges are HSE06's, plus the shift that spin–orbit coupling gives the valence edge in r²SCAN. A superlattice of the two, relaxed in r²SCAN, lines them up. An alloy's conduction edge is the centre of its lowest unfolded valley.", "check_against_measurements": {"summary": "Against ten measured wurtzite junctions, all with GaN or ZnO as one side, changes in the barrier for holes were worse than predicting none. That comes from ScAlN on GaN, which missed a second-hand value (Jin et al., 2020, as quoted by Lonergan et al., 2026) by 0.79 eV. Our DFT code gives the same barrier within 0.01, and the cause is unchecked. Scandium was left out of these rules after that was seen. The other nine missed by 0.07 on average, where their measured barriers average only 0.11 and none is over 0.25, so they miss the bar too. Of four barriers for electrons, two came out at about half the measured value, and one at over twice it. Larger barriers are unchecked, and the gaps weren't scored.", "properties": {"barrier for electrons": {"bar": "missed, with only four measured junctions against the six needed, which were 0.18 eV off on barriers that average 0.33", "least_change_taken_as_resolved": "0.35 eV"}, "barrier for holes": {"bar": "missed, with an error in a change of 0.25 eV, or 0.09 without one junction with scandium, where predicting no change has 0.17 and the bar is half of that", "least_change_taken_as_resolved": "0.35 eV"}}, "failed": {"barrier for holes, counting one junction with scandium, which was then left out of the family": "an error in a change of 0.25 eV, against a bar of 0.09 and 0.17 for predicting no change"}}, "limits": "The atoms are at rest and the interfaces abrupt. Each layer is taken as coherent and uniform, whether or not it could be grown so. This method's gaps are mostly too small, by up to about 0.3 eV in cubic III–V compounds, 0.5 in cubic II–VI ones and 0.9 in ZnO, so it can close a narrow gap that is really open. An alloy's small cell can split its top valence bands without any strain, which lifts its valence edge. The small cell also mixes the valleys, so the conduction edge can lie 0.3 eV above the cell's lowest level, and is then uncertain by about 0.1.", "definition": "A barrier is the step in energy that a carrier meets in passing from the first layer into the second, as the mean of the superlattice's two interfaces. For electrons it is the second layer's conduction edge less the first's, and for holes the first layer's valence edge less the second's.", "barriers_eV": {"HSE06": {"electrons": 0.244, "holes": 0.135}, "HSE06 with spin–orbit coupling": {"electrons": 0.244, "holes": 0.135}}, "alignment_as_calculated": "of type I, with both carriers in the first layer, though its smaller barrier is near enough to zero for the method's error to change the type", "first_layer": {"material": "ZnO", "cell": "four atoms", "unstrained_a_by_Vegards_law_A": 3.228, "mean_strain_in_plane_percent": -0.8, "strain_along_growth_axis_percent": 1.03, "mean_tensile_stress_in_plane_GPa": -1.4, "mean_bond_lengths_A": {"Zn–O": 1.966}, "band_gap_eV": {"HSE06": 2.502, "HSE06 with spin–orbit coupling": 2.493}, "HSE06_valleys_above_conduction_edge_eV": {"Γ": [0.0], "U": [4.82, 4.85, 4.82], "M": [5.32, 5.39, 5.32], "K": [6.97]}, "r2SCAN_splitting_of_top_two_valence_bands_eV": 0.052, "structure_before_relaxing": {"cell_A": [[5.156, 0.0, 0.0], [0.0, 3.212, 0.0], [0.0, -1.606, 2.809]], "symbols": ["Zn", "O", "Zn", "O"], "positions_A": [[1.289, -0.0, 1.873], [3.222, -0.0, 1.873], [3.867, 1.606, 0.936], [0.644, 1.606, 0.936]]}, "structure_after_relaxing": {"cell_A": [[5.156, 0.0, 0.0], [0.0, 3.212, 0.0], [0.0, -1.606, 2.824]], "symbols": ["Zn", "O", "Zn", "O"], "positions_A": [[1.269, 0.001, 1.887], [3.242, -0.001, 1.894], [3.847, 1.605, 0.937], [0.664, 1.607, 0.931]]}}, "second_layer": {"material": "Mg0.1875Zn0.8125O", "cell": "one special quasirandom structure of 32 atoms", "unstrained_a_by_Vegards_law_A": 3.229, "mean_strain_in_plane_percent": -0.79, "strain_along_growth_axis_percent": 0.97, "mean_tensile_stress_in_plane_GPa": -1.2, "mean_bond_lengths_A": {"Mg–O": 1.955, "Zn–O": 1.969}, "band_gap_eV": {"HSE06": 2.881, "HSE06 with spin–orbit coupling": 2.872}, "HSE06_valleys_above_conduction_edge_eV": {"Γ": [0.0], "U": [4.62, 4.62, 4.62], "M": [5.17, 5.22, 5.17], "K": [6.46]}, "r2SCAN_splitting_of_top_two_valence_bands_by_strain_and_the_cells_low_symmetry_eV": 0.058, "structure_before_relaxing": {"cell_A": [[10.312, 0.0, 0.0], [0.0, 6.424, 0.0], [0.0, -3.212, 5.62]], "symbols": ["Mg", "O", "Zn", "O", "Zn", "O", "Zn", "O", "Mg", "O", "Zn", "O", "Zn", "O", "Mg", "O", "Zn", "O", "Zn", "O", "Zn", "O", "Zn", "O", "Zn", "O", "Zn", "O", "Zn", "O", "Zn", "O"], "positions_A": [[1.289, -0.0, 1.873], [3.222, -0.0, 1.873], [3.867, 1.606, 0.937], [0.644, 1.606, 0.937], [1.289, -1.606, 4.683], [3.222, -1.606, 4.683], [3.867, -0.0, 3.746], [0.644, -0.0, 3.746], [1.289, 3.212, 1.873], [3.222, 3.212, 1.873], [3.867, 4.818, 0.937], [0.644, 4.818, 0.937], [1.289, 1.606, 4.683], [3.222, 1.606, 4.683], [3.867, 3.212, 3.746], [0.644, 3.212, 3.746], [6.445, -0.0, 1.873], [8.378, -0.0, 1.873], [9.023, 1.606, 0.937], [5.8, 1.606, 0.937], [6.445, -1.606, 4.683], [8.378, -1.606, 4.683], [9.023, -0.0, 3.746], [5.8, -0.0, 3.746], [6.445, 3.212, 1.873], [8.378, 3.212, 1.873], [9.023, 4.818, 0.937], [5.8, 4.818, 0.937], [6.445, 1.606, 4.683], [8.378, 1.606, 4.683], [9.023, 3.212, 3.746], [5.8, 3.212, 3.746]]}, "structure_after_relaxing": {"cell_A": [[10.312, 0.0, 0.0], [0.0, 6.424, 0.0], [0.0, -3.212, 5.647]], "symbols": ["Mg", "O", "Zn", "O", "Zn", "O", "Zn", "O", "Mg", "O", "Zn", "O", "Zn", "O", "Mg", "O", "Zn", "O", "Zn", "O", "Zn", "O", "Zn", "O", "Zn", "O", "Zn", "O", "Zn", "O", "Zn", "O"], "positions_A": [[1.26, 0.003, 1.873], [3.225, -0.0, 1.893], [3.846, 1.618, 0.946], [0.668, 1.606, 0.938], [1.266, -1.597, 4.721], [3.247, -1.615, 4.719], [3.841, -0.003, 3.765], [0.67, 0.001, 3.741], [1.254, 3.214, 1.866], [3.217, 3.212, 1.909], [3.846, 4.807, 0.945], [0.667, 4.822, 0.939], [1.265, 1.6, 4.722], [3.246, 1.609, 4.718], [3.837, 3.208, 3.765], [0.69, 3.213, 3.743], [6.427, 0.003, 1.886], [8.405, -0.002, 1.891], [9.006, 1.602, 0.926], [5.824, 1.612, 0.932], [6.422, -1.61, 4.706], [8.397, -1.611, 4.711], [9.007, -0.003, 3.764], [5.82, 0.002, 3.753], [6.439, 3.215, 1.895], [8.415, 3.21, 1.895], [9.006, 4.817, 0.927], [5.824, 4.817, 0.933], [6.423, 1.613, 4.707], [8.398, 1.607, 4.711], [9.026, 3.21, 3.766], [5.799, 3.213, 3.752]]}}, "superlattice_before_relaxing": {"cell_A": [[10.312, 0.0, 0.0], [0.0, 6.424, 0.0], [0.0, 0.0, 22.592]], "symbols": ["Zn", "O", "Zn", "O", "Zn", "O", "Zn", "O", "Zn", "O", "Zn", "O", "Zn", "O", "Zn", "O", "Zn", "O", "Zn", "O", "Zn", "O", "Zn", "O", "Zn", "O", "Zn", "O", "Zn", "O", "Zn", "O", "Zn", "O", "Zn", "O", "Zn", "O", "Zn", "O", "Zn", "O", "Zn", "O", "Zn", "O", "Zn", "O", "Zn", "O", "Zn", "O", "Zn", "O", "Zn", "O", "Zn", "O", "Zn", "O", "Zn", "O", "Zn", "O", "Mg", "O", "Zn", "O", "Zn", "O", "Zn", "O", "Mg", "O", "Zn", "O", "Zn", "O", "Mg", "O", "Zn", "O", "Zn", "O", "Zn", "O", "Zn", "O", "Zn", "O", "Zn", "O", "Zn", "O", "Zn", "O", "Mg", "O", "Zn", "O", "Zn", "O", "Zn", "O", "Mg", "O", "Zn", "O", "Zn", "O", "Mg", "O", "Zn", "O", "Zn", "O", "Zn", "O", "Zn", "O", "Zn", "O", "Zn", "O", "Zn", "O", "Zn", "O"], "positions_A": [[1.269, 0.001, 1.887], [3.242, 6.423, 1.894], [3.847, 1.605, 0.937], [0.664, 1.607, 0.931], [1.269, 4.819, 4.712], [3.242, 4.817, 4.718], [3.847, 6.423, 3.762], [0.664, 0.001, 3.755], [1.269, 3.213, 7.536], [3.242, 3.211, 7.543], [3.847, 4.817, 6.586], [0.664, 4.819, 6.579], [1.269, 1.607, 10.36], [3.242, 1.605, 10.367], [3.847, 3.211, 9.41], [0.664, 3.213, 9.404], [1.269, 3.213, 1.887], [3.242, 3.211, 1.894], [3.847, 4.817, 0.937], [0.664, 4.819, 0.931], [1.269, 1.607, 4.712], [3.242, 1.605, 4.718], [3.847, 3.211, 3.762], [0.664, 3.213, 3.755], [1.269, 0.001, 7.536], [3.242, 6.423, 7.543], [3.847, 1.605, 6.586], [0.664, 1.607, 6.579], [1.269, 4.819, 10.36], [3.242, 4.817, 10.367], [3.847, 6.423, 9.41], [0.664, 0.001, 9.404], [6.425, 0.001, 1.887], [8.398, 6.423, 1.894], [9.003, 1.605, 0.937], [5.82, 1.607, 0.931], [6.425, 4.819, 4.712], [8.398, 4.817, 4.718], [9.003, 6.423, 3.762], [5.82, 0.001, 3.755], [6.425, 3.213, 7.536], [8.398, 3.211, 7.543], [9.003, 4.817, 6.586], [5.82, 4.819, 6.579], [6.425, 1.607, 10.36], [8.398, 1.605, 10.367], [9.003, 3.211, 9.41], [5.82, 3.213, 9.404], [6.425, 3.213, 1.887], [8.398, 3.211, 1.894], [9.003, 4.817, 0.937], [5.82, 4.819, 0.931], [6.425, 1.607, 4.712], [8.398, 1.605, 4.718], [9.003, 3.211, 3.762], [5.82, 3.213, 3.755], [6.425, 0.001, 7.536], [8.398, 6.423, 7.543], [9.003, 1.605, 6.586], [5.82, 1.607, 6.579], [6.425, 4.819, 10.36], [8.398, 4.817, 10.367], [9.003, 6.423, 9.41], [5.82, 0.001, 9.404], [1.26, 0.003, 13.171], [3.225, 6.424, 13.19], [3.846, 1.618, 12.243], [0.668, 1.606, 12.236], [1.266, 4.827, 16.018], [3.247, 4.809, 16.016], [3.841, 6.421, 15.063], [0.67, 0.001, 15.038], [1.254, 3.214, 13.164], [3.217, 3.212, 13.206], [3.846, 4.807, 12.242], [0.667, 4.822, 12.236], [1.265, 1.6, 16.019], [3.246, 1.609, 16.016], [3.837, 3.208, 15.062], [0.69, 3.213, 15.04], [6.427, 0.003, 13.183], [8.405, 6.422, 13.189], [9.006, 1.602, 12.224], [5.824, 1.612, 12.23], [6.422, 4.814, 16.003], [8.397, 4.813, 16.008], [9.007, 6.421, 15.062], [5.82, 0.002, 15.051], [6.439, 3.215, 13.193], [8.415, 3.21, 13.192], [9.006, 4.817, 12.224], [5.824, 4.817, 12.23], [6.423, 1.613, 16.004], [8.398, 1.607, 16.008], [9.026, 3.21, 15.063], [5.799, 3.213, 15.05], [1.26, 3.215, 18.818], [3.225, 3.212, 18.837], [3.846, 4.83, 17.89], [0.668, 4.818, 17.883], [1.266, 1.615, 21.666], [3.247, 1.597, 21.664], [3.841, 3.209, 20.71], [0.67, 3.213, 20.686], [1.254, 0.002, 18.811], [3.217, 0.0, 18.853], [3.846, 1.595, 17.889], [0.667, 1.61, 17.884], [1.265, 4.812, 21.666], [3.246, 4.821, 21.663], [3.837, 6.42, 20.709], [0.69, 0.001, 20.687], [6.427, 3.215, 18.831], [8.405, 3.21, 18.836], [9.006, 4.814, 17.871], [5.824, 4.824, 17.877], [6.422, 1.602, 21.65], [8.397, 1.601, 21.656], [9.007, 3.209, 20.709], [5.82, 3.214, 20.698], [6.439, 0.003, 18.84], [8.415, 6.422, 18.84], [9.006, 1.605, 17.871], [5.824, 1.605, 17.877], [6.423, 4.825, 21.652], [8.398, 4.819, 21.656], [9.026, 6.422, 20.711], [5.799, 0.001, 20.697]]}, "superlattice_after_relaxing": {"cell_A": [[10.312, 0.0, 0.0], [0.0, 6.424, 0.0], [0.0, 0.0, 22.592]], "symbols": ["Zn", "O", "Zn", "O", "Zn", "O", "Zn", "O", "Zn", "O", "Zn", "O", "Zn", "O", "Zn", "O", "Zn", "O", "Zn", "O", "Zn", "O", "Zn", "O", "Zn", "O", "Zn", "O", "Zn", "O", "Zn", "O", "Zn", "O", "Zn", "O", "Zn", "O", "Zn", "O", "Zn", "O", "Zn", "O", "Zn", "O", "Zn", "O", "Zn", "O", "Zn", "O", "Zn", "O", "Zn", "O", "Zn", "O", "Zn", "O", "Zn", "O", "Zn", "O", "Mg", "O", "Zn", "O", "Zn", "O", "Zn", "O", "Mg", "O", "Zn", "O", "Zn", "O", "Mg", "O", "Zn", "O", "Zn", "O", "Zn", "O", "Zn", "O", "Zn", "O", "Zn", "O", "Zn", "O", "Zn", "O", "Mg", "O", "Zn", "O", "Zn", "O", "Zn", "O", "Mg", "O", "Zn", "O", "Zn", "O", "Mg", "O", "Zn", "O", "Zn", "O", "Zn", "O", "Zn", "O", "Zn", "O", "Zn", "O", "Zn", "O", "Zn", "O"], "positions_A": [[1.268, 0.001, 1.889], [3.241, 6.422, 1.889], [3.845, 1.606, 0.93], [0.662, 1.607, 0.931], [1.265, 4.819, 4.714], [3.238, 4.817, 4.716], [3.843, 6.422, 3.758], [0.66, 0.001, 3.756], [1.264, 3.214, 7.54], [3.237, 3.211, 7.543], [3.842, 4.817, 6.586], [0.659, 4.819, 6.582], [1.265, 1.607, 10.367], [3.239, 1.606, 10.373], [3.842, 3.211, 9.413], [0.66, 3.214, 9.408], [1.267, 3.213, 1.89], [3.239, 3.21, 1.891], [3.845, 4.814, 0.93], [0.662, 4.818, 0.931], [1.265, 1.607, 4.714], [3.238, 1.604, 4.716], [3.843, 3.21, 3.759], [0.659, 3.213, 3.757], [1.265, 0.002, 7.54], [3.237, 6.423, 7.544], [3.842, 1.605, 6.585], [0.659, 1.607, 6.582], [1.264, 4.82, 10.367], [3.239, 4.817, 10.373], [3.842, 6.423, 9.414], [0.66, 0.001, 9.407], [6.422, 0.001, 1.888], [8.395, 6.422, 1.891], [9.001, 1.604, 0.935], [5.82, 1.606, 0.928], [6.42, 4.819, 4.714], [8.393, 4.816, 4.715], [8.999, 6.422, 3.759], [5.816, 0.001, 3.756], [6.419, 3.214, 7.54], [8.392, 3.211, 7.54], [8.998, 4.817, 6.583], [5.815, 4.82, 6.582], [6.419, 1.608, 10.366], [8.393, 1.605, 10.364], [8.999, 3.211, 9.407], [5.815, 3.214, 9.408], [6.422, 3.213, 1.886], [8.395, 3.21, 1.89], [9.001, 4.816, 0.935], [5.819, 4.819, 0.928], [6.42, 1.607, 4.714], [8.393, 1.604, 4.715], [8.998, 3.21, 3.759], [5.816, 3.213, 3.755], [6.419, 0.002, 7.54], [8.392, 6.423, 7.54], [8.998, 1.605, 6.583], [5.815, 1.607, 6.582], [6.42, 4.82, 10.366], [8.393, 4.817, 10.364], [8.998, 6.423, 9.406], [5.815, 0.002, 9.409], [1.263, 0.002, 13.172], [3.224, 6.424, 13.192], [3.846, 1.617, 12.248], [0.673, 1.605, 12.24], [1.271, 4.826, 16.019], [3.251, 4.808, 16.014], [3.843, 6.422, 15.063], [0.675, 0.001, 15.038], [1.259, 3.213, 13.163], [3.219, 3.213, 13.209], [3.846, 4.808, 12.247], [0.673, 4.821, 12.24], [1.27, 1.599, 16.019], [3.251, 1.613, 16.013], [3.842, 3.21, 15.062], [0.696, 3.212, 15.039], [6.429, 0.004, 13.188], [8.408, 6.423, 13.187], [9.011, 1.602, 12.222], [5.822, 1.613, 12.236], [6.427, 4.814, 16.006], [8.403, 4.813, 16.007], [9.012, 6.421, 15.059], [5.822, 0.002, 15.055], [6.442, 3.216, 13.198], [8.419, 3.211, 13.191], [9.011, 4.818, 12.222], [5.822, 4.817, 12.237], [6.428, 1.614, 16.007], [8.403, 1.607, 16.007], [9.033, 3.209, 15.061], [5.801, 3.213, 15.054], [1.266, 3.213, 18.817], [3.228, 3.212, 18.833], [3.849, 4.831, 17.888], [0.676, 4.818, 17.886], [1.271, 1.615, 21.662], [3.25, 1.596, 21.654], [3.844, 3.209, 20.704], [0.675, 3.212, 20.681], [1.262, 0.001, 18.81], [3.222, 0.0, 18.852], [3.849, 1.594, 17.887], [0.676, 1.609, 17.886], [1.271, 4.81, 21.663], [3.25, 4.824, 21.654], [3.842, 6.422, 20.703], [0.697, -0.0, 20.685], [6.431, 3.216, 18.832], [8.41, 3.21, 18.834], [9.014, 4.814, 17.87], [5.827, 4.825, 17.879], [6.427, 1.601, 21.649], [8.402, 1.6, 21.655], [9.012, 3.209, 20.707], [5.823, 3.213, 20.698], [6.444, 0.003, 18.841], [8.421, 6.422, 18.838], [9.014, 1.606, 17.87], [5.827, 1.606, 17.879], [6.428, 4.826, 21.65], [8.402, 4.819, 21.655], [9.033, 6.421, 20.71], [5.801, 0.001, 20.696]]}, "run_times": ["r²SCAN+rVV10 relaxation of a strained layer in VASP, 2 runs (4 to 32 atoms): 138 to 1,267 s each on 16 vCPUs (AMD EPYC, Intel Xeon).", "r²SCAN and HSE06 levels of a strained layer in VASP, 2 runs (4 to 32 atoms): 370 to 4,365 s each on 16 vCPUs (AMD EPYC).", "r²SCAN levels of a strained layer, without and with spin–orbit coupling, in VASP, 2 runs (4 to 32 atoms): 72 to 697 s each on 16 vCPUs (AMD EPYC).", "r²SCAN relaxation of the superlattice in VASP (128 atoms): 1,146 s on 60 vCPUs (Intel Xeon)."]}